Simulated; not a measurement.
{"formula": "LiAsF6·3H2O", "space_group": "P6_3mc", "property": "Seebeck coefficient against doping and temperature", "of": {"carriers": "electrons"}, "method": {"name": "Boltzmann equation at a constant relaxation time, on HSE06's bands with spin–orbit coupling, as our own script fitted them to its levels and r²SCAN's", "program": "The DFT code and BoltzTraP2 26.3.1", "known_error": "In our only tests with gaps over 1 eV in r²SCAN, on three oxides and TiCoSb, whose gaps reach 2.2 eV, it fell short of all 14 measured coefficients, typically by a third."}, "notes": ["BoltzTraP2 interpolated the bands from 63 k-points that symmetry leaves distinct, and misses further points near the edges by about 1 meV.", "Each mass is that of one parabolic band with as many electrons and the same conductivity or Seebeck coefficient.", "The values without an axis are for grains of all orientations side by side.", "While one sign of carrier conducts, the coefficient depends on how the relaxation time changes with energy, and not on its length. The second set of values has scattering in proportion to the density of states, which in doped crystals missed measurements by more, nearly always falling short, and sometimes had the wrong sign.", "The highest power factor is sought among the dopings of 10¹⁷ to 10²¹ per cm³ that give the coefficient the carriers' own sign, and leave the Fermi level within 0.5 eV of the gap.", "Doping only moves the Fermi level in the static crystal's bands, which is crude at 10²¹ per cm³. Phonon drag and polarons are left out, and whether the crystal can be so doped or so heated isn't calculated.", "The remaining notes are on the crystal's structure and ground state.", "The gap in r²SCAN+rVV10 is typically 20 to 30% too narrow, by our tests."], "structure": {"cell": {"a": 8.269, "c": 5.285}, "sites": [["Li", "2a", 0, 0, -0.0043], ["H", "12d", 0.0597, 0.3049, 0.2399], ["As", "2b", "1/3", "2/3", 0.8844], ["O", "6c", 0.1115, 0.8885, 0.2461], ["F", "6c", 0.2338, 0.7662, 0.6971], ["F", "6c", 0.4328, 0.5672, 0.076]], "relaxed_in": "r²SCAN+rVV10", "starting_structure": "a calculated one from the Materials Project"}, "values": {"net_doping_per_cm3": [1e+18, 1e+19, 1e+20, 1e+21], "seebeck_coefficient_microvolt_per_K": {"300 K": [-482, -287, -116, -28], "600 K": [-573, -376, -188, -51], "900 K": [-624, -426, -234, -69]}, "seebeck_coefficient_with_scattering_by_density_of_states_microvolt_per_K": {"300 K": [-429, -237, -79, -2], "600 K": [-519, -322, -138, -8], "900 K": [-568, -370, -179, -20]}, "seebeck_coefficient_by_axis_microvolt_per_K": {"a": {"300 K": [-482, -286, -115, -25], "600 K": [-572, -374, -187, -44], "900 K": [-621, -423, -230, -60]}, "c": {"300 K": [-482, -287, -116, -32], "600 K": [-575, -378, -190, -63], "900 K": [-631, -433, -241, -87]}}, "conductivity_over_relaxation_time_1e18_per_ohm_m_s": {"300 K": [0.03, 0.29, 2.8, 21], "600 K": [0.028, 0.28, 2.7, 20], "900 K": [0.025, 0.25, 2.4, 18]}, "conductivity_over_relaxation_time_by_axis_1e18_per_ohm_m_s": {"a": {"300 K": [0.03, 0.3, 2.9, 21], "600 K": [0.028, 0.28, 2.7, 19], "900 K": [0.025, 0.25, 2.5, 17]}, "c": {"300 K": [0.028, 0.28, 2.7, 21], "600 K": [0.026, 0.26, 2.6, 20], "900 K": [0.024, 0.24, 2.4, 19]}}, "fermi_level_above_the_conduction_band_bottom_eV": {"300 K": [-0.08, -0.02, 0.08, 0.33], "600 K": [-0.22, -0.1, 0.05, 0.32], "900 K": [-0.38, -0.2, 0.0, 0.3]}, "conductivity_mass_in_electron_masses": {"300 K": [0.95, 0.96, 0.99, 1.4], "600 K": [1.0, 1.0, 1.1, 1.4], "900 K": [1.1, 1.1, 1.2, 1.6]}, "seebeck_mass_in_electron_masses": {"300 K": [0.91, 0.92, 0.93, 0.92], "600 K": [0.93, 0.93, 0.93, 0.86], "900 K": [0.92, 0.92, 0.92, 0.79]}, "highest_power_factor_over_relaxation_time_1e10_W_per_m_K2_s": {"300 K": 3.8, "600 K": 9.9, "900 K": 15}, "doping_at_that_power_factor_per_cm3": {"300 K": 7e+19, "600 K": 2e+20, "900 K": 3e+20}, "seebeck_coefficient_at_that_power_factor_microvolt_per_K": {"300 K": -138, "600 K": -146, "900 K": -162}, "gap_of_these_bands_eV": 6.26}, "ground_state": {"method": "r²SCAN+rVV10", "program": "dft", "energy_above_hull_meV_per_atom": 0, "magnetic_order": "none"}, "notes_on_the_results": {"notes": ["The bands are r²SCAN's, corrected by a fit to HSE06's own levels at 36 k-points. Near the edges the fit misses a point that is left out of it by about 1 meV, on average.", "The bands have a gap of 6.26 eV, against a gap of 4.84 eV in r²SCAN with spin–orbit coupling.", "Within 0.3 eV of their bottom, the conduction bands have minima at Γ (one valley)."]}, "run_times": {"this_property": ["r²SCAN single point (34 atoms, 45 k-points): 14 s on 4 vCPUs (AMD EPYC).", "r²SCAN single point (34 atoms, 175 k-points): 9 s on 16 vCPUs (AMD EPYC).", "r²SCAN single point with band energies (34 atoms, 45 k-points, bands at 45 k-points): 16 s on 16 vCPUs (AMD EPYC).", "r²SCAN single point with band energies (34 atoms, 45 k-points, bands at 12 k-points): 34 s on 4 vCPUs (Intel Xeon).", "r²SCAN+SOC single point with band energies, 3 runs (34 atoms, 45 k-points): from 18 s (bands at 6 k-points) to 61 s (bands at 71 k-points) on 16 vCPUs (AMD EPYC), summing to 1.8 min.", "Gaussian-process model of a hybrid's correction to the bands, 3 runs: 1 s each on 4 vCPUs (AMD EPYC), summing to 3 s.", "HSE06+SOC single point with band energies, 3 runs (34 atoms, 16 k-points, light settings): from 2.7 min (bands at 9 k-points) to 3.9 min (bands at 12 k-points) on 32 vCPUs (AMD EPYC), summing to 9.3 min.", "BoltzTraP2, band interpolation and Boltzmann transport (34 atoms, 8 bands, 63 irreducible k-points): 3 s on 4 vCPUs (AMD EPYC).", "BoltzTraP2, band interpolation and search for valleys (34 atoms, 8 bands, 63 irreducible k-points): 2 s on 4 vCPUs (AMD EPYC).", "Together these used 5.6 vCPU-hours."]}}